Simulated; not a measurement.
{"formula": "MgRuSn4", "space_group": "I4/mcm", "property": "Seebeck coefficient against doping and temperature", "of": {"carriers": "electrons"}, "method": {"name": "Boltzmann equation at a constant relaxation time, on r²SCAN's bands with spin–orbit coupling", "program": "The DFT code and BoltzTraP2 26.3.1", "known_error": "In our tests on six undoped semimetals at 300 K, it had the wrong sign in four, and missed the measured coefficients by 9 to 177 μV/K. In later tests with the DFT code on ScAs and WSi₂, whose bands overlap by over 1 eV, it had the right signs, and missed their small coefficients by up to 7 μV/K. Our only test on a doped crystal whose bands overlap by over 0.1 eV in r²SCAN was Cu₃SbSe₄, which is really a semiconductor, and there it missed measured coefficients by up to 340 μV/K."}, "notes": ["BoltzTraP2 interpolated the bands from 632 k-points that symmetry leaves distinct, and misses further points near the edges by about 8 meV.", "Each mass is that of one parabolic band with as many electrons and the same conductivity or Seebeck coefficient. Those are of the electrons alone, and count the undoped crystal's own among them.", "The values without an axis are for grains of all orientations side by side.", "While one sign of carrier conducts, the coefficient depends on how the relaxation time changes with energy, and not on its length. The second set of values has scattering in proportion to the density of states, which in doped crystals missed measurements by more, nearly always falling short, and sometimes had the wrong sign. Among undoped semimetals it had the measured sign in CoSi, NbP, NbAs, TaAs and ScAs, but on r²SCAN's bands not in Fe₂VAl.", "Doping only moves the Fermi level in the static crystal's bands, which is crude at 10²¹ per cm³. Phonon drag and polarons are left out, and whether the crystal can be so doped or so heated isn't calculated."], "caution": "Some of these results are doubtful; see the notes after them.", "values": {"net_doping_per_cm3": [1e+18, 1e+19, 1e+20, 1e+21], "seebeck_coefficient_microvolt_per_K": {"300 K": [-1, -2, -6, -26], "600 K": [-2, -2, -5, -25], "900 K": [-1, -1, -3, -20]}, "seebeck_coefficient_with_scattering_by_density_of_states_microvolt_per_K": {"300 K": [65, 65, 64, 3], "600 K": [83, 83, 83, 57], "900 K": [83, 83, 85, 83]}, "seebeck_coefficient_by_axis_microvolt_per_K": {"a": {"300 K": [-20, -21, -22, -22], "600 K": [-27, -27, -29, -36], "900 K": [-28, -29, -31, -44]}, "c": {"300 K": [7, 7, 2, -28], "600 K": [8, 8, 5, -20], "900 K": [10, 9, 8, -9]}}, "conductivity_over_relaxation_time_1e18_per_ohm_m_s": {"300 K": [120, 120, 120, 140], "600 K": [140, 140, 140, 150], "900 K": [150, 150, 150, 150]}, "conductivity_over_relaxation_time_by_axis_1e18_per_ohm_m_s": {"a": {"300 K": [56, 56, 58, 71], "600 K": [58, 58, 59, 70], "900 K": [61, 61, 61, 71]}, "c": {"300 K": [250, 250, 250, 290], "600 K": [290, 290, 290, 310], "900 K": [320, 320, 320, 320]}}, "undoped_seebeck_coefficient_microvolt_per_K": {"300 K": -1, "600 K": -2, "900 K": -1}, "undoped_seebeck_coefficient_with_scattering_by_density_of_states_microvolt_per_K": {"300 K": 65, "600 K": 83, "900 K": 83}, "undoped_seebeck_coefficient_by_axis_microvolt_per_K": {"a": {"300 K": -20, "600 K": -27, "900 K": -28}, "c": {"300 K": 8, "600 K": 8, "900 K": 10}}, "undoped_conductivity_over_relaxation_time_1e18_per_ohm_m_s": {"300 K": 120, "600 K": 140, "900 K": 150}, "undoped_conductivity_over_relaxation_time_by_axis_1e18_per_ohm_m_s": {"a": {"300 K": 56, "600 K": 58, "900 K": 61}, "c": {"300 K": 250, "600 K": 290, "900 K": 320}}, "undoped_carriers_of_each_sign_per_cm3": {"300 K": 5.2e+20, "600 K": 6e+20, "900 K": 7e+20}, "fermi_level_above_the_conduction_band_bottom_eV": {"300 K": [0.35, 0.35, 0.36, 0.42], "600 K": [0.33, 0.33, 0.34, 0.41], "900 K": [0.31, 0.31, 0.32, 0.4]}, "conductivity_mass_in_electron_masses": {"300 K": [0.25, 0.25, 0.26, 0.3], "600 K": [0.28, 0.28, 0.29, 0.34], "900 K": [0.33, 0.33, 0.34, 0.4]}, "seebeck_mass_in_electron_masses": {"300 K": [1.7, 1.7, 1.8, 2.1], "600 K": [1.5, 1.5, 1.6, 1.7], "900 K": [1.5, 1.5, 1.5, 1.5]}, "highest_power_factor_over_relaxation_time_1e10_W_per_m_K2_s": {"300 K": 9.7, "600 K": 9.4, "900 K": 6.1}, "doping_at_that_power_factor_per_cm3": {"300 K": 1e+21, "600 K": 1e+21, "900 K": 1e+21}, "seebeck_coefficient_at_that_power_factor_microvolt_per_K": {"300 K": -26, "600 K": -25, "900 K": -20}, "overlap_of_these_bands_eV": 0.6}, "structure": {"cell": {"a": 6.779, "c": 11.301}, "sites": [["Mg", "4c", 0, 0, 0], ["Ru", "4a", 0, 0, 0.25], ["Sn", "16l", 0.1546, 0.6546, 0.1398]], "relaxed_in": "r²SCAN", "starting_structure": "a measured one from the Crystallography Open Database"}, "ground_state": {"method": "r²SCAN", "program": "dft", "energy_above_hull_meV_per_atom": 0, "magnetic_order": "none"}, "notes_on_the_results": {"notes": ["The undoped crystal's own electrons and holes change the coefficient by 10 μV/K or more up to 10²¹ per cm³ at 300 K, up to 10²¹ at 600 K and up to 10²¹ at 900 K, and the second set's often at heavier doping and lower temperature too. Those values hang on the overlap, and on giving electrons and holes the same relaxation time. HSE06 gives these bands no gap.", "The bands have an overlap of 0.60 eV, against an overlap of 0.60 eV without spin–orbit coupling. A narrow gap or an overlap can change much with the method, and these results with it.", "Within 0.3 eV of their bottom, the conduction bands have minima at a point near k = (0.24, 0, 0.01) (4 valleys). Here k is in the reciprocal axes of the conventional cell. Valleys with a barrier of under 15 meV between them count as one.", "If the real crystal has a gap, even HSE06 may leave it too narrow or closed, since the structure was relaxed without one, which can move the bonds that set it.", "The undoped values hang on the overlap, and the coefficient above all on the assumption that electrons and holes have the same relaxation time. At 300, 600 and 900 K the two sets disagree even in its sign, so the bands alone don't settle it.", "The highest power factor is sought among the dopings of 10¹⁷ to 10²¹ per cm³ that give the coefficient the carriers' own sign, and leave the Fermi level within 0.5 eV of the overlap. At 300, 600 and 900 K it is still rising at one of those limits. At 300, 600 and 900 K its coefficient is under 100 μV/K in size, so the carriers' own conduction of heat would leave a poor thermoelectric."]}, "run_times": {"this_property": ["r²SCAN+SOC single point with band energies, 6 runs (12 atoms, 200 k-points): from 24 s (bands at 22 k-points) to 65 s (bands at 131 k-points) on 16 vCPUs (AMD EPYC), summing to 4.5 min.", "BoltzTraP2, band interpolation and Boltzmann transport (12 atoms, 11 bands, 632 irreducible k-points): 15 s on 4 vCPUs (AMD EPYC).", "BoltzTraP2, band interpolation and search for valleys (12 atoms, 11 bands, 632 irreducible k-points): 10 s on 4 vCPUs (AMD EPYC).", "Together these used 74 vCPU-minutes."]}}